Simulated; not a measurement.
{"formula": "TaNb3Mo", "space_group": "Cm", "property": "Bader charges", "method": {"name": "r²SCAN, with Bader's analysis of the density", "program": "our DFT code", "known_error": "In our tests on over 100 crystals, our DFT code's and VASP's mean charges of an element differed by 0.01 e in the median, and by about 0.3 e at most, in perchlorates, where our DFT code's match a calculation with all the electrons."}, "notes": ["Sites are numbered by element in the order of the structure's list, and are given only where an element's atoms differ by 0.05 e or more.", "A Bader charge is not an oxidation state: in a salt it's usually smaller, and in an alloy it also counts how the atoms share the space.", "Our own script averages the atoms' charges, and gives any maximum of the density on a bond between two like atoms of a non-metal or metalloid to those atoms.", "Electrons between the atoms, as in an electride, count as an atom's unless the density has a maximum there.", "The values leave out spin–orbit coupling."], "caution": "The crystal's structure or ground state is in some doubt; see the notes after the results.", "structure": {"cell": {"a": 13.507, "b": 4.525, "c": 2.892, "beta": 98.71}, "sites": [["Ta", "2a", 0, 0, 0], ["Nb", "2a", 0.1942, 0, 0.7659], ["Nb", "2a", 0.3984, 0, 0.57], ["Nb", "2a", 0.7963, 0, 0.192], ["Mo", "2a", 0.597, 0, 0.3878]], "relaxed_in": "r²SCAN", "starting_structure": "a calculated one from the Alexandria database"}, "values": {"mean_charges_e": {"Ta": 0.09, "Nb": 0.16, "Mo": -0.57}, "charges_of_unlike_sites_e": {"Nb1": 0.23, "Nb2": 0.14, "Nb3": 0.11}, "mean_basin_volumes_Å3": {"Ta": 17.7, "Nb": 17.0, "Mo": 18.7}}, "ground_state": {"method": "r²SCAN", "program": "our DFT code", "energy_above_hull_meV_per_atom": 38, "magnetic_order": "none"}, "notes_on_the_results": {"notes": ["The remaining notes are on the crystal's structure and ground state.", "Another structure of this formula, one from Alexandria in space group P-1, lies 21 meV per atom below the crystal."]}, "run_times": {"this_property": ["Our DFT code, r²SCAN single point with Bader charges (5 atoms, 1,008 k-points): 69 s on 4 vCPUs (Intel Xeon)."]}}